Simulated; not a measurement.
{"formula": "K3La3USe8", "space_group": "R-3m", "property": "electric field gradients and quadrupole couplings", "method": {"name": "r²SCAN+rVV10", "program": "dft", "known_error": "In our tests on 74 crystals, none a known magnet or with a U, 83 quadrupole couplings lay typically 10% from the measured ones, but small ones can be far off, and in four salts with nearly degenerate d orbitals Fe's Mössbauer splittings were mostly 1.6 to 3 times too large."}, "notes": ["The gradients are for atoms at rest. Vzz is the tensor's principal value of largest size. A coupling is the size of eQVzz/h, for the isotope's tabulated quadrupole moment Q (Stone, IAEA, INDC(NDS)-0833, 2021). A site's number counts its element's sites in the structure's order.", "Spin–orbit coupling is left out, which can move the gradients at and beside U. In our tests it moved some heavy elements' by next to nothing, and Bi's in Bi₂Se₃ by over half.", "The remaining notes are on the crystal's structure and ground state.", "A partly filled 5f shell has several states in r²SCAN, and a calculation can end in one that is up to 0.1 eV per atom above the lowest, with another gap and another ranking of the magnetic orders.", "The ground state's moments on uranium are the spins alone, without the orbital moments that spin–orbit coupling brings. The real moments on uranium, and their order, may be quite different, or they may vanish.", "r²SCAN puts the filled 5f levels of uranium too high and the empty ones too low, so the real gap may be much wider than r²SCAN's.", "With spin–orbit coupling a gap in r²SCAN+rVV10 is usually too narrow, so it needn't be nearer the real one than the gap without.", "r²SCAN+rVV10 can choose the wrong magnetic order, or give one to a crystal that really has none."], "caution": "The crystal's structure or ground state is in some doubt; see the notes after the results.", "structure": {"cell": {"a": 8.739, "c": 22.743}, "sites": [["K", "9d", 0.5, 0, 0.5], ["La", "9e", 0.5, 0, 0], ["U", "3a", 0, 0, 0], ["Se", "6c", 0, 0, 0.2614], ["Se", "18h", 0.1588, 0.8412, 0.0685]], "relaxed_in": "r²SCAN+rVV10", "starting_structure": "a calculated one from the Alexandria database"}, "values": {"sites": {"K": {"Vzz_1e21_V_per_m2": -1.03, "asymmetry": 0.11, "isotope": "39K", "quadrupole_coupling_size_MHz": 1.5, "highest_NQR_line_MHz": 0.753}, "La": {"Vzz_1e21_V_per_m2": 5.63, "asymmetry": 0.29, "isotope": "139La", "quadrupole_coupling_size_MHz": 28.0, "highest_NQR_line_MHz": 5.96}, "U": {"Vzz_1e21_V_per_m2": null}, "Se1": {"Vzz_1e21_V_per_m2": 1.56, "asymmetry": 0.09}, "Se2": {"Vzz_1e21_V_per_m2": -0.9, "asymmetry": 0.24}}}, "ground_state": {"method": "r²SCAN+rVV10", "program": "dft", "energy_above_hull_meV_per_atom": 32, "magnetic_order": "antiferromagnetic", "kind_of_order_is_decided_in_this_method": false}, "notes_on_the_results": {"notes": ["In 10²¹ V/m², Vzz comes out as +6.28 (asymmetry 0.55) at U. That isn't given as a value, since the f shell may be partly filled, and this calculation can't be relied on for which of its orbitals are filled.", "The gradients are those of the magnetic state, whose order, uneven filling of the orbitals or slight distortion can give a site a gradient or an asymmetry that the structure's symmetry forbids. Where it makes a site's atoms differ, the largest is given. Vzz runs from +5.41 to +5.63 at La and from −0.90 to −0.74 at Se2. An NQR line leaves out the hyperfine field of that order, which would split it.", "The remaining notes are on the crystal's structure and ground state.", "The ground state's band edges weren't searched for again with spin–orbit coupling, so its gap with that may be too wide."]}, "run_times": {"this_property": ["r²SCAN+rVV10 single point with electric field gradients, with its SCF unconverged, 2 runs (30 atoms, 48 k-points, spin-polarised): 14 to 36 min each on 16 vCPUs (Intel Xeon).", "r²SCAN+rVV10 single point with electric field gradients (30 atoms, 48 k-points, spin-polarised): 49 min on 32 vCPUs (Intel Xeon).", "Together these used 40 vCPU-hours."]}}